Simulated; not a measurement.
{"formula": "Ba6BiP2I3", "space_group": "C2/m", "property": "electric field gradients and quadrupole couplings", "method": {"name": "r²SCAN+rVV10", "program": "dft", "known_error": "In our tests on 74 crystals, 83 quadrupole couplings of various elements lay typically 10% from the measured ones, and within 25% four times in five, though small ones can be far off."}, "notes": ["The gradients are for atoms at rest. Vzz is the tensor's principal value of largest size. A coupling is the size of eQVzz/h, for the isotope's tabulated quadrupole moment Q (Stone, IAEA, INDC(NDS)-0833, 2021, and for Bi arXiv:2503.19488). A site's number counts its element's sites in the structure's order. The gradients are calculated with harder PAW data than usual, which can change the gradients at elements other than Bi by about a tenth.", "Spin–orbit coupling is left out, which can move the gradients at and beside Bi and I. In our tests it moved some heavy elements' by next to nothing, and Bi's in Bi₂Se₃ by over half.", "The remaining notes are on the crystal's structure and ground state.", "Without spin–orbit coupling, the gap in r²SCAN+rVV10 of a compound of Pb, Bi or Po can be far wider than the real one, as it is in PbTe and Bi₂Te₃.", "With spin–orbit coupling a gap in r²SCAN+rVV10 is usually too narrow, so it needn't be nearer the real one than the gap without."], "values": {"sites": {"Ba1": {"Vzz_1e21_V_per_m2": 3.51, "asymmetry": 0.21, "isotope": "137Ba", "quadrupole_coupling_size_MHz": 20.0, "highest_NQR_line_MHz": 10.1}, "Ba2": {"Vzz_1e21_V_per_m2": 3.94, "asymmetry": 0.25, "isotope": "137Ba", "quadrupole_coupling_size_MHz": 22.5, "highest_NQR_line_MHz": 11.4}, "Ba3": {"Vzz_1e21_V_per_m2": 2.85, "asymmetry": 0.43, "isotope": "137Ba", "quadrupole_coupling_size_MHz": 16.3, "highest_NQR_line_MHz": 8.39}, "Bi": {"Vzz_1e21_V_per_m2": 12.3, "asymmetry": 0.57, "Vzz_axis": "at 59° to its shortest bond (to Ba)", "isotope": "209Bi", "quadrupole_coupling_size_MHz": 126, "highest_NQR_line_MHz": 20.4}, "P": {"Vzz_1e21_V_per_m2": 1.17, "asymmetry": 0.53}, "I1": {"Vzz_1e21_V_per_m2": -2.88, "asymmetry": 0.1, "isotope": "127I", "quadrupole_coupling_size_MHz": 47.9, "highest_NQR_line_MHz": 14.3}, "I2": {"Vzz_1e21_V_per_m2": 1.86, "asymmetry": 0.65, "isotope": "127I", "quadrupole_coupling_size_MHz": 30.9, "highest_NQR_line_MHz": 8.67}}}, "structure": {"cell": {"a": 21.624, "b": 4.845, "c": 9.98, "beta": 105.34}, "sites": [["Ba", "4i", 0.1641, 0, 0.1202], ["Ba", "4i", 0.1782, 0, 0.5566], ["Ba", "4i", 0.4846, 0, 0.7558], ["Bi", "2a", 0, 0, 0], ["P", "4i", 0.3307, 0, 0.6614], ["I", "2c", 0, 0, 0.5], ["I", "4i", 0.3359, 0, 0.1682]], "relaxed_in": "r²SCAN+rVV10", "starting_structure": "a calculated one from the Alexandria database"}, "ground_state": {"method": "r²SCAN+rVV10", "program": "dft", "energy_above_hull_meV_per_atom": 13, "magnetic_order": "none"}, "notes_on_the_results": {"notes": ["By Löwdin's projections, Bi's p orbital along the axis of Vzz holds 1.34 electrons, and the two across it 1.32 each on average. These counts move charge from anions to cations, so they compare only between sites with like neighbours, and to about 0.03 electron. In our tests an imbalance of under 0.2 electron followed the gradient poorly."]}, "run_times": {"this_property": ["r²SCAN+rVV10 single point with electric field gradients (12 atoms, 96 k-points, 800 eV cutoff): 50 s on 16 vCPUs (Intel Xeon).", "r²SCAN+rVV10 single point (12 atoms, 96 k-points): 20 s on 16 vCPUs (Intel Xeon).", "Together these used 19 vCPU-minutes."]}}